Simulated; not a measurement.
{"formula": "Mn3CP", "space_group": "Cmcm", "property": "altermagnetism and spin splitting", "method": {"name": "r²SCAN", "program": "dft", "known_error": "Its classing of a given order agreed with a second analysis for all 137 antiferromagnets in our tests, so it is as sure as the calculated order and structure."}, "notes": ["The remaining notes are on the crystal's structure and ground state.", "r²SCAN can give a metal moments that are too large, or that the real one lacks, and can choose the wrong order."], "caution": "The crystal's structure or ground state is in some doubt; see the notes after the results.", "structure": {"cell": {"a": 3.062, "b": 9.902, "c": 7.249}, "sites": [["Mn", "4c", 0, 0.0635, 0.25], ["Mn", "8f", 0, 0.3696, 0.0574], ["C", "4a", 0, 0, 0], ["P", "4c", 0, 0.7409, 0.25]], "relaxed_in": "r²SCAN", "starting_structure": "a calculated one from the Alexandria database"}, "values": {"is_altermagnet": false, "largest_spin_moment_within_a_sphere_μB": 2.58, "best_other_order_less_best_altermagnet_meV_per_magnetic_atom": -77}, "ground_state": {"method": "r²SCAN", "program": "dft", "energy_above_hull_meV_per_atom": 48, "magnetic_order": "antiferromagnetic"}, "notes_on_the_results": {"notes": ["In the calculated order, spins are opposed in all of the Mn2–Mn2 pairs at 2.71 Å and in all of the Mn1–Mn2 pairs at 2.78 Å. An element's sites are numbered as they come in the structure. The real crystal's pattern can be another.", "It isn't an altermagnet, since an inversion takes one spin's atoms to the other's, which makes the two spins' bands the same at every k-point. Of the orders that were searched, the best altermagnet lies 77 meV per Mn higher. That compares the best order of each sort on the structure and k-points of the search's rougher runs, and so leaves out what each gains by relaxing.", "The remaining notes are on the crystal's structure and ground state.", "Against the structure on which the magnetic orders were first compared, the lowest one's relaxation strains the crystal by up to 1.4% and shifts atoms by up to 0.06 Å."]}}